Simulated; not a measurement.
{"formula": "Tm2Sn2O7", "space_group": "Fd-3m", "property": "effective masses", "method": {"name": "r²SCAN without spin–orbit coupling or phonons, as the bare bands' conductivity masses, averaged over each edge's carriers at 300 K", "program": "Our DFT code and BoltzTraP2 26.3.1", "known_error": "We have no test with 4f electrons in the core, and in our tests against HSE06 with spin–orbit coupling, r²SCAN's mean masses were 8% off for the electrons of 12 semiconductors and 13% off for the holes of nine, which were mostly too light."}, "notes": ["The distance to the next band is the least at one k-point, among the states within 0.1 eV of the edge.", "Real 4f levels, which are left out, can lie within the gap, and then take the place of a band edge.", "The remaining notes are on the crystal's structure and ground state.", "Tm is calculated as trivalent, with its 4f electrons held in the core, so their moment and levels are left out. Its PAW file is pslibrary's, regenerated with an added f projector that was set by agreement with VASP.", "Tm's empty 4f level may really lie below the conduction band, and narrow the gap.", "The gap in r²SCAN is usually too narrow, unless a real 4f level lies inside it.", "The ground state's values with spin–orbit coupling are our DFT code's without it, plus the changes that VASP finds in r²SCAN, since our DFT code can't add it with our PAW files that hold 4f electrons in the core."], "values": {"electron_mass_mₑ": 0.36, "electron_density_of_states_mass_mₑ": 0.35, "effective_density_of_conduction_states_at_300_K_per_cm3": 5.2e+18, "conduction_bottom_at": "Γ", "distance_to_the_next_conduction_band_eV": 1.84, "hole_mass_mₑ": 1.8, "hole_density_of_states_mass_mₑ": 4.5, "effective_density_of_valence_states_at_300_K_per_cm3": 2.4e+20, "valence_top_at": "Γ", "distance_to_the_next_valence_band_eV": 0.0}, "structure": {"origin_choice": 2, "cell": {"a": 10.298}, "sites": [["Tm", "16c", 0, 0, 0], ["Sn", "16d", 0.5, 0.5, 0.5], ["O", "8a", 0.125, 0.125, 0.125], ["O", "48f", 0.4096, 0.125, 0.125]], "relaxed_in": "r²SCAN", "starting_structure": "a calculated one from the Materials Project"}, "ground_state": {"method": "r²SCAN", "program": "our DFT code", "energy_above_hull_meV_per_atom": 0, "magnetic_order_without_4f_moments": "none"}, "notes_on_the_results": {"notes": ["Three bands meet at the valence top."]}, "run_times": {"this_property": ["Our DFT code, r²SCAN single point with band energies (22 atoms, 4×4×4 k-mesh, bands at 16 k-points): 14 s on 4 vCPUs (AMD EPYC).", "Our DFT code, r²SCAN single point with band energies, 5 runs (22 atoms, 4×4×4 k-mesh): from 8 s (bands at 40 k-points) to 22 s (bands at 320 k-points) on 16 vCPUs (AMD EPYC), summing to 71 s.", "BoltzTraP2, band interpolation and Boltzmann transport (22 atoms, 7 bands, 194 irreducible k-points): 8 s on 4 vCPUs (Intel Xeon).", "Together these used 20 vCPU-minutes."]}}